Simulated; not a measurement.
{"formula": "TaMoC", "space_group": "P4/nmm", "property": "electron–phonon coupling and superconductivity", "method": {"name": "Harmonic phonons and their coupling to the electrons by linear response in r²SCAN, without spin–orbit coupling, and then the isotropic Eliashberg equations, with an assumed μ* of 0.13, the conventional value (arXiv:cond-mat/9604124), which we take at the phonons' root mean square energy", "program": "dft", "known_error": "In our tests on 39 superconductors it gave 0.3 to 5.5 times the measured transition temperature, and typically 1.3 times, on 20 its λ was typically 1.5 times the value inferred from experiment, and a few metals that hardly superconduct, or don't, got transitions of up to 12 K."}, "notes": ["The mesh of phonons stands for a supercell 12 Å wide. The electrons' smearing of 0.4 eV, with which the phonons were calculated, can hide a weak charge-density wave. For the sums over the Fermi surface, the phonons and their coupling were interpolated onto a much denser mesh.", "Our own script gets the gap at 0 K, which is Δ and not 2Δ, from the isotropic transition by Mitrović's fit, the coherence length from that gap, and the penetration depth from λ and the plasma energy, as means over directions for a crystal without defects."], "caution": "Some of these results are doubtful; see the notes after them.", "structure": {"origin_choice": 2, "cell": {"a": 3.168, "c": 7.684}, "sites": [["Ta", "2c", 0.25, 0.25, 0.1437], ["Mo", "2c", 0.25, 0.25, 0.587], ["C", "2c", 0.25, 0.25, 0.8627]], "relaxed_in": "r²SCAN", "starting_structure": "a guess, made by putting other elements into another crystal's structure, and relaxing or resizing it with learned potentials"}, "values": {"electron_phonon_coupling_lambda": 1.17, "lambda_by_the_element_that_moves": {"Ta": 0.68, "Mo": 0.34, "C": 0.15}, "three_lowest_branches_share_of_lambda_percent": 49, "most_strongly_coupled_share_of_the_zone_that_gives_half_of_lambda_percent": 42, "superconducting_temperature_K": 16, "superconducting_temperature_at_other_mu_star_K": {"0.10": 19, "0.16": 14}, "superconducting_temperature_anisotropic_K": 18, "superconducting_temperature_by_mcmillans_formula_K": 17, "superconducting_temperature_by_allen_and_dynes_formula_K": 18, "superconducting_gap_meV": 2.8, "gap_spread_percent": 35, "london_penetration_depth_nm": 48, "coherence_length_nm": 18, "sommerfeld_coefficient_with_phonon_enhancement_mJ_per_K2_per_mol_of_formula_units": 9.4, "states_of_both_spins_at_fermi_level_per_eV_per_atom": 0.61, "plasma_energy_eV": 6.0, "root_mean_square_fermi_speed_1e6_m_per_s": 0.54, "coupling_weighted_logarithmic_mean_phonon_energy_meV": 19, "coupling_weighted_root_mean_square_phonon_energy_meV": 32, "lambda_times_mean_square_phonon_energy_meV2": 1200, "phonon_energy_below_which_half_of_lambda_lies_meV": 16, "highest_phonon_energy_meV": 84}, "ground_state": {"method": "r²SCAN", "program": "dft", "energy_above_hull_meV_per_atom": 3, "magnetic_order": "none"}, "notes_on_the_results": {"notes": ["The density of states is averaged over much less than 0.1 eV, and a mean over that range differs from it.", "The anisotropic transition temperature is from equations that let the gap vary over the Fermi surface, and follow the density of states away from the Fermi level. At a quarter of that temperature, the middle 90% of the states at the Fermi level have gaps of 2.53 to 3.59 meV, a spread of 35% of their mean.", "With an eighth of the points on the mesh for the Fermi surface, λ comes out within 1%, and the transition 0.1 K lower. The full mesh's density of states is within 3% of the converged one. The phonons' own mesh wasn't refined. At q = (0, 0, 0.5), q = (0.5, 0, 0.5) and q = (0.5, 0.5, 0.5) in the reciprocal axes of the cell that is given, where a distortion would double the primitive cell, the phonons are merely interpolated, so an instability there could be missed.", "The Fermi level lies on a narrow peak, where the density of states is 29% above its mean over about 0.2 eV either way. The smeared phonons don't feel that peak, and scattering would wash it out, so λ may be too high. Spin–orbit coupling is left out, which may matter with Ta."]}, "run_times": {"this_property": ["r²SCAN single point, 2 runs (6 atoms): 5 s (100 k-points) and 13 s (1,152 k-points) on 4 vCPUs (Intel Xeon).", "r²SCAN relaxation (6 atoms, 486 k-points, 4 steps): 10 s on 4 vCPUs (Intel Xeon).", "r²SCAN DFPT electron–phonon coupling with its ground state, Boltzmann resistivity and Eliashberg equations (6 atoms, 432 k-points, 16-point q-mesh, 8,192-point fine k- and q-mesh): 26 min on 16 vCPUs (AMD EPYC).", "Together these used 7.1 vCPU-hours."]}}